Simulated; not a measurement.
{"formula": "Sr2Ge2Bi", "space_group": "P4/mbm", "property": "orbital make-up of the electronic states", "method": {"name": "r²SCAN+rVV10, with Löwdin's projections of the states", "program": "our DFT code", "known_error": "In our tests on 61 crystals, our DFT code and VASP agreed within 0.05 eV on a centre and 1 point on a share nine times in ten, but another choice of orbitals often changes a share by 10 to 60% of itself, and typically moves a centre by 0.1 eV, or by 0.3 for an early metal's d and 0.7 for a metal's p."}, "notes": ["Our DFT code projects the states on free atoms' orbitals, made orthogonal by Löwdin's method, and our own script averages over energy, so counts and shares are approximate.", "A shell's centre is the mean energy of the middle 80% of its filled states, over all its element's atoms, and its marks are the means around their 10% and 90% points. Its count includes its share of the bonds, so a formally empty shell has one too.", "Energies are from the Fermi level, and states are counted down to −17 eV. A shell may have gaps between its marks, so its centre is a mean and needn't be a level. Weight in a distant band can pull a mark far out, and the centre too.", "Densities of states are of both spins, and are converged to about 5%, except beside narrow peaks and in dips. Those at the Fermi level are averaged over about 0.1 eV, so beside a steep edge they take in its tail.", "The rest of the states lies in shells that aren't named, such as most elements' outer s, or in no orbital, as between the atoms. Most metals' empty p shells aren't projected on, so their neighbours' counts and shares take in part of that weight.", "The empty d shell of Sr is projected on for the shares, and not for the counts.", "The d shell of Sr is wide enough to take in part of the neighbours' states, so its weight at the Fermi level can be too high.", "These states are calculated without spin–orbit coupling, which would split Bi 6p."], "values": {"filled_shells": {"Ge 4s": {"electrons_per_atom": 1.6, "centre_eV": -8.09, "lower_mark_eV": -9.9, "upper_mark_eV": -4.4}, "Ge 4p": {"electrons_per_atom": 3.4, "centre_eV": -2.03, "lower_mark_eV": -5.6, "upper_mark_eV": -0.6}, "Bi 6s": {"electrons_per_atom": 1.9, "centre_eV": -10.92, "lower_mark_eV": -11.6, "upper_mark_eV": -5.8}, "Bi 6p": {"electrons_per_atom": 3.6, "centre_eV": -2.52, "lower_mark_eV": -5.2, "upper_mark_eV": -0.9}}, "states_at_the_fermi_level_per_eV_per_atom": 0.24, "mean_states_per_eV_per_atom_in_ranges_from_the_fermi_level": {"−1.5 to 0 eV": 0.52, "−0.3 to 0 eV": 0.29, "0 to 0.3 eV": 0.23, "0 to 1.5 eV": 0.4}, "shares_at_the_fermi_level_percent": {"Ge 4p": 46, "Sr 4d": 28, "Bi 6p": 16, "Ge 4s": 4, "Bi 6s": 3, "the rest": 3}, "states_at_the_fermi_level_per_eV_per_atom_of_its_element": {"Sr 4d": 0.17, "Ge 4s": 0.024, "Ge 4p": 0.28, "Bi 6s": 0.037, "Bi 6p": 0.19}}, "structure": {"cell": {"a": 7.842, "c": 4.623}, "sites": [["Sr", "4g", 0.18, 0.68, 0], ["Ge", "4h", 0.3875, 0.8875, 0.5], ["Bi", "2b", 0, 0, 0.5]], "relaxed_in": "r²SCAN+rVV10", "starting_structure": "a calculated one from the Alexandria database"}, "ground_state": {"method": "r²SCAN+rVV10", "program": "our DFT code", "energy_above_hull_meV_per_atom": 62, "magnetic_order": "none"}, "notes_on_the_results": {"notes": ["Within 1.5 eV of the Fermi level the density of states, per eV and atom and averaged over about 0.1 eV, is highest (0.76) at −0.90 eV. Within 1.5 eV of the Fermi level it is lowest (0.23) at +0.15 eV."]}, "run_times": {"this_property": ["Our DFT code, r²SCAN+rVV10 single point with density of states, 2 runs (10 atoms, 200 k-points, 1,134-point k-mesh for the density of states): 23 to 33 s each on 16 vCPUs.", "Of these, the runs added for the analysis of the shells (methods run: r²SCAN+rVV10) used 8.8 vCPU-minutes.", "Of these, the runs added for the analysis of the Fermi level (methods run: r²SCAN+rVV10) used 6.1 vCPU-minutes.", "A calculation may also rest on runs that weren't added for it."]}}